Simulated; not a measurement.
{"material": "amorphous Al₅₄Y₄₆ oxynitride with 12% N", "nominal_atomic_percent": {"Al": 22.36, "N": 7.03, "O": 51.56, "Y": 19.05}, "how_its_cells_were_made": "The learned potential PET-MAD-S 1.6 cooled 6 melts of about 99 atoms (starting temperature 3600 to 4000 K) at 79 to 88 K/ps, with its pressure corrected to DFT's, to 45% of their starting temperature, and then to 300 K in a few ps. VASP, in r²SCAN+rVV10 without spin, then relaxed each glass's atoms and volume at 0 K. Springs kept the hot anions from pairing. So fast a quench leaves more disorder than a real glass has, and the composition may really crystallise or unmix.", "cell": "Number 5 of 6. One cell's values scatter about the glass's.", "atoms_in_the_cell": {"Al": 23, "N": 7, "O": 51, "Y": 18}, "structure": {"method": "A learned potential's quench, last relaxed in r²SCAN+rVV10 by our DFT code.", "cubic_cell_side_angstrom": 10.72, "positions_angstrom": {"Al": [[9.16, 5.82, 4.55], [0.13, 2.79, 4.91], [3.56, 10.47, 0.06], [0.77, 0.07, 4.23], [8.41, 3.82, 1.85], [7.68, 3.55, 5.14], [4.87, 10.67, 7.93], [1.09, 10.17, 7.14], [7.33, 0.46, 9.79], [5.65, 2.24, 3.74], [6.38, 6.49, 4.22], [5.33, 4.7, 1.69], [0.41, 5.84, 2.38], [7.64, 7.26, 6.81], [2.77, 5.66, 0.66], [7.43, 6.38, 1.49], [5.72, 5.09, 6.85], [4.85, 7.71, 1.73], [0.99, 2.22, 8.16], [5.61, 10.53, 1.65], [6.77, 1.95, 7.11], [9.33, 9.43, 8.38], [9.02, 0.05, 5.55]], "N": [[5.05, 6.16, 2.92], [9.21, 6.58, 6.2], [1.57, 5.86, 10.0], [7.99, 6.48, 3.28], [6.22, 7.75, 5.61], [7.05, 4.61, 0.94], [10.05, 1.19, 4.47]], "O": [[10.45, 2.96, 9.02], [1.03, 0.52, 8.48], [4.5, 9.92, 6.42], [3.2, 7.3, 1.16], [6.67, 5.03, 5.3], [4.99, 1.62, 7.4], [1.73, 0.26, 5.74], [0.41, 7.44, 1.67], [2.61, 2.95, 8.28], [6.31, 2.44, 5.37], [6.31, 0.75, 3.06], [1.92, 0.18, 2.92], [6.7, 6.14, 7.92], [4.12, 1.43, 4.23], [0.58, 2.79, 6.58], [2.02, 9.72, 0.35], [7.59, 0.48, 6.49], [5.14, 4.17, 8.29], [1.8, 3.11, 4.27], [4.04, 7.34, 8.52], [4.79, 9.25, 0.38], [5.99, 7.0, 0.6], [2.65, 7.38, 4.47], [8.45, 7.63, 0.8], [8.98, 0.09, 9.38], [8.26, 9.85, 4.2], [1.91, 4.95, 2.08], [3.65, 0.27, 9.14], [0.37, 9.05, 4.12], [4.72, 3.46, 2.84], [0.12, 6.12, 4.04], [9.19, 5.24, 9.32], [4.08, 4.48, 0.36], [8.05, 8.27, 8.25], [9.31, 2.46, 1.12], [6.78, 2.05, 9.18], [1.91, 8.63, 7.27], [5.14, 9.14, 2.82], [10.7, 8.71, 9.29], [6.21, 10.12, 8.87], [4.32, 1.02, 1.02], [9.46, 4.04, 4.97], [7.84, 3.44, 7.07], [1.24, 5.67, 6.93], [7.65, 3.1, 3.32], [4.1, 5.45, 6.15], [7.11, 0.13, 0.77], [10.06, 9.8, 6.75], [9.83, 4.98, 1.61], [9.91, 10.24, 1.7], [1.57, 2.05, 0.52]], "Y": [[6.07, 7.98, 9.41], [3.22, 5.3, 4.06], [7.27, 4.29, 9.33], [0.58, 7.45, 5.8], [2.02, 8.73, 2.56], [10.0, 4.61, 7.34], [9.32, 8.45, 2.75], [0.28, 3.72, 0.14], [0.16, 0.31, 10.69], [3.13, 1.89, 5.96], [6.09, 9.94, 4.81], [3.94, 7.83, 6.28], [10.03, 6.92, 10.34], [2.19, 8.11, 9.52], [2.9, 5.17, 8.18], [8.5, 0.94, 2.54], [4.38, 2.47, 9.52], [2.8, 2.1, 2.42]]}}, "density": {"method": "The volume that VASP's r²SCAN+rVV10 gave after the learned potential's quench.", "known_error": "It was 4% from the measured density (root mean square) in 45 oxide glasses and dense films.", "g_per_cm3": 4.23}, "thermal_conductivity": {"method": "Calculated by the harmonic theory of Allen and Feldman, in r²SCAN+rVV10 without spin, by our plane-wave PAW DFT code. That relaxed the cell's atoms again at its volume, to 0.003 eV/Å, and found its force constants by perturbation theory, at 500 eV and Γ. They were interpolated to 4×4×4 wavevectors, with the long-ranged forces of the Born charges. A mode's diffusivity sums its couplings to the others by the heat flux, and we gave that sum's delta function a Gaussian's standard deviation of 1.3 meV, which is four spacings of the lower half of the modes. The modes have Bose–Einstein statistics, and the structure is frozen at every temperature. Anharmonicity, the long free paths of sound waves, any electrons' heat and a film's interfaces are left out.", "known_error": "It usually reads low, and it failed its check on films. For about 55 bulk oxide glasses at room temperature, it gave a median 0.8 of the measured value, and 0.65 to 1.1 for eight in ten. About a quarter of those were measured as diffusivities, which we multiplied by our own heat capacities. For 19 oxide and nitride films the median was 0.8 too, but that range was 0.5 to 1.6, and it predicted the changes between one laboratory's films no better than assuming none. In–Zn and In–Ga–Zn oxides read 0.45 to 0.75, and no oxide of Hf or Zr could be checked. Other temperatures are nearly unchecked, and the cold values can be much lower still, as Si₃N₄'s was at 100 K.", "at_300_k_w_per_m_k": 0.987, "along_x_y_and_z_at_300_k_w_per_m_k": [1.03, 0.972, 0.964], "by_temperature_w_per_m_k": {"100 K": 0.454, "150 K": 0.657, "200 K": 0.805, "250 K": 0.911, "300 K": 0.987, "400 K": 1.08, "500 K": 1.14, "600 K": 1.17}}, "dielectric_response": {"method": "Perturbation theory in r²SCAN+rVV10 by our DFT code, on a shifted 2×2×2 mesh, with the ions' part from the harmonic modes at Γ. One soft mode can dominate that part in a cell.", "known_error": "These weren't themselves checked against measurements. In 356 oxide cells both constants were a median 2% above those of a method in VASP, whose static constant erred by about 25% against measured oxides. That one was 1.6 to 1.8 times too high for five of nine films with much La or Zr, and only 0.4 to 0.6 of the four highest measured constants, those of Nb₂O₅, SrTa₂O₆, LaLuO₃ and a bismuth borate.", "electronic_dielectric_constant": 3.6, "static_dielectric_constant": 14.0, "mean_born_charges_e": {"Al": 2.68, "N": -2.49, "O": -2.16, "Y": 3.66}}, "run_times": ["r²SCAN+rVV10 relaxation, perturbation theory with a field and Allen–Feldman sums in our DFT code (99 atoms): 439 s on 16 vCPUs (AMD EPYC)."]}